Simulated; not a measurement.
{"formula": "Li2ZnGeF6", "space_group": "R3", "property": "spin–orbit splittings at the band edges", "method": {"name": "r²SCAN with spin–orbit coupling", "program": "dft", "known_error": "In our tests on 11 semiconductors with no atom heavier than tellurium, r²SCAN's split-off energies were typically 5% under the measured ones (in Carrier and Wei, arXiv:cond-mat/0403409), while its gaps are usually too narrow, and its spin splittings have had only one test against measurement (Sakano et al., arXiv:1205.3005)."}, "notes": ["The bands, and so the gap, were made self-consistent with spin–orbit coupling, with no atom moved.", "Coordinates of k are in the reciprocal axes of the conventional cell.", "The remaining notes are on the crystal's structure and ground state.", "The gap of a halide in r²SCAN is typically 25 to 35% too narrow, by our tests."], "structure": {"cell": {"a": 5.265, "c": 13.821}, "sites": [["Li", "3a", 0, 0, 0], ["Li", "3a", 0, 0, 0.4911], ["Zn", "3a", 0, 0, 0.2017], ["Ge", "3a", 0, 0, 0.7067], ["F", "9b", -0.0001, 0.305, 0.6022], ["F", "9b", 0.0215, 0.606, 0.7676]], "relaxed_in": "r²SCAN", "starting_structure": "a calculated one from the Alexandria database"}, "values": {"r²SCAN_gap_without_the_coupling_eV": 4.28, "r²SCAN_gap_with_the_coupling_eV": 4.27, "valence_top_at": "near k = (0, 0.43, 1.22)", "conduction_bottom_at": "zone-boundary point k = (0, 0, 1.5)", "valence_spin_splitting_meV": 2, "conduction_spin_splitting_meV": 0, "conduction_spin_splitting_coefficient_α_eV_Å": "under 0.05"}, "ground_state": {"method": "r²SCAN", "program": "dft", "energy_above_hull_meV_per_atom": 136, "magnetic_order": "none"}, "notes_on_the_results": {"notes": ["Without the coupling, neither edge is a threefold level that lies clear of the other bands, so no split-off energy is given.", "Spins at the valence edge: the band's two branches lie 1.9 meV apart. The edge lies 0.135 Å⁻¹ from the zone-boundary point k = (0, 0.5, 1), where time reversal makes them meet, and 2.5 meV higher than the band there. That is more than the splitting, so the edge has been moved by something else, and no linear coefficient describes it.", "Spins at the conduction edge: the band's two branches lie within 1 meV of each other. Near the zone-boundary point k = (0, 0, 1.5) they have no splitting that is linear in k, or one with a coefficient under 0.05 eV Å. The fit gives about 0.018, which is too small to be resolved here."]}, "run_times": {"this_property": ["r²SCAN+SOC single point with band energies (10 atoms, 98 k-points, with a search for the band edges over many further k-points): 14 s on 16 vCPUs (Intel Xeon)."]}}